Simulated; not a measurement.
{"formula": "SrLa2Rh", "space_group": "R3m", "property": "a calculation that gave no result", "of": {"calculation": "small strains"}, "method": {"name": "small strains, for the crystal as relaxed in r²SCAN", "program": "The DFT code for the ground state"}, "notes": ["The remaining notes are on the crystal's structure and ground state.", "r²SCAN can give a metal moments that are too large, or that the real one lacks, and can choose the wrong order."], "structure": {"cell": {"a": 4.208, "c": 30.643}, "sites": [["Sr", "3a", 0, 0, 0], ["La", "3a", 0, 0, 0.2184], ["La", "3a", 0, 0, 0.452], ["Rh", "3a", 0, 0, 0.8359]], "relaxed_in": "r²SCAN", "starting_structure": "a calculated one from the Alexandria database"}, "ground_state": {"method": "r²SCAN", "program": "dft", "energy_above_hull_meV_per_atom": 13, "magnetic_order": "antiferromagnetic"}, "notes_on_the_results": {"notes": ["A strained cell's electrons did not reach self-consistency."]}, "run_times": {"this_calculation": ["r²SCAN relaxation in a fixed cell for the elastic constants, with its SCF unconverged, 4 runs (8 atoms, 14×14×14 k-mesh, spin-polarised): 14 to 52 min each on 16 vCPUs (AMD EPYC), summing to 1.7 h."]}}